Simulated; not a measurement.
{"material": "amorphous SiO₂/largely crystalline HfO₂ with an oxide layer of 50% Po and 50% Ta", "family": "dipole layers between amorphous silica and largely crystalline hafnia", "design": {"dopant": "Po", "codopant": "Ta", "share": 50}, "added_cations_1e14_per_cm2": {"Po": 3.63, "Ta": 3.63}, "method": "Learned potentials made this structure. NEP89 quenched the two films, and PET-MAD relaxed them, and then, with every mass set to 25 u, melted the middle of the stack at 5000 K, held it at 3200 K for 4.5 ps, cooled it to 1400 K in 9 ps and then to 100 K, and relaxed it. r²SCAN at 500 eV (PAW, Γ point, dipole correction) then relaxed it for up to 12 steps, towards 0.12 eV/Å. Atoms tagged 0 stayed where the potentials put them, and those tagged 2 moved as one body. The undoped stacks' and crystalline oxides' values were calculated beforehand in the DFT code, with the same PAW files. A threshold shift is the vacuum step of a blank, which is the same stack with a layer of HfO₂, less this stack's.", "check_against_measurements": "This method missed its check: for six elements, differences between mean shifts were 0.32 V off, where 0.25 was allowed and predicting no change gives 0.44. That supports a large change's direction, and not its size. The other quantities are unchecked. No measured shift was compared for Po.", "limits": "There is no silicon channel, gate metal or fixed charge, and the layer was put at the interface by hand. The potentials have no explicit long-range electrostatics. PET-MAD's energies favour large dipoles more than r²SCAN's do, so it probably exaggerates differences between layers. The slab's free faces can set its gap. The melt's height is fixed by an assumed volume for each oxide, which the added thickness mostly repeats.", "note": "This is one small glass. Its step scatters from glass to glass by 0.6 to 1.2 V, depending on the layer, so only the mean of many is a prediction. A state's shares are as the DFT code divides it among the atoms, and another division would give other shares.", "zero_of_the_shifts": "The blank only adds HfO₂ to HfO₂, which should shift nothing, yet its vacuum step lies 0.26 ± 0.05 V from that of the stack with no layer, for an unknown cause. So the zero of these shifts is unsure by about that much, and those from the blank were mostly more negative than the measured ones.", "threshold_shift_of_all_cells_V": {"mean": -0.796, "standard_error": 0.076, "cells": 125, "mean_from_the_stack_with_no_layer": -0.512}, "r2SCAN": {"vacuum_step_hafnia_less_silica_eV": 0.974, "slab_gap_eV": 2.435, "highest_filled_state_shares": {"Si": 0.0, "O": 0.95, "Hf": 0.05, "Po": 0.0, "Ta": 0.0}, "lowest_empty_state_shares": {"Si": 0.02, "O": 0.45, "Hf": 0.02, "Po": 0.49, "Ta": 0.02}, "threshold_shift_V": -1.371, "largest_force_left_eV_per_angstrom": 0.565, "dopants": {"Po": {"effective_coordination_number": 3.82, "oxygen_bond_angstrom": 2.122, "share_of_its_oxygens_on_Si": 0.18, "share_of_its_oxygens_on_Hf": 0.71}, "Ta": {"effective_coordination_number": 5.23, "oxygen_bond_angstrom": 1.946, "share_of_its_oxygens_on_Si": 0.3, "share_of_its_oxygens_on_Hf": 0.55}}, "Si_O_Si_bridges": 42, "oxygens_on_one_Si": 12, "O_O_bonds": 0}, "structure_from_the_learned_potentials": {"cell_angstrom": [10.5, 10.5, 31.0], "elements": "Si O O Si Si Si Si O O Si Si O Si O O O O O O Si O O Si O O O O Si O Si O Si O O O O O O Si O O O Si O Si O Si Si O Si O Si Si O O Si O O O O O O O Si O Si O O O O O O O O O O Hf O O O O O O Hf Hf O Hf Hf Hf Hf O Hf O O Hf Hf Hf O O O O O O Hf Hf O O O O O O O Hf O O Hf O O O O O Hf O Hf O O O O O O O Hf O Hf O Hf Hf O O O Hf O Hf Hf O Po O Po Ta O O O O O O O Po O O Ta Po O O O Ta O O O Ta O", "tags": "11100111110010101000110110011010100010101011100001110010100110110111010111121121121111111211121121112122112111212211122121112212122112112111221111111111111111111111111111", "positions_angstrom": [[0.673, 0.09, 11.109], [4.511, 5.089, 10.365], [6.213, 6.691, 12.219], [3.596, 3.694, 6.658], [5.059, 10.08, 8.478], [8.412, 4.208, 12.049], [3.564, 6.307, 10.887], [8.349, 9.273, 14.002], [7.204, 8.073, 16.626], [9.282, 8.802, 12.738], [6.963, 6.134, 8.245], [6.933, 4.547, 8.536], [7.51, 0.074, 14.48], [4.485, 0.013, 5.267], [7.448, 3.998, 13.347], [4.47, 0.942, 7.782], [1.913, 9.553, 10.837], [0.477, 1.61, 7.925], [4.698, 9.013, 7.33], [1.615, 8.083, 7.117], [0.596, 1.701, 14.426], [10.257, 5.732, 9.423], [4.222, 6.594, 6.611], [1.272, 1.521, 11.581], [7.899, 3.458, 10.756], [10.227, 4.294, 7.267], [6.672, 10.283, 8.644], [5.03, 6.504, 13.312], [4.996, 7.786, 14.262], [5.058, 1.201, 6.264], [1.322, 4.239, 11.58], [3.952, 9.093, 5.866], [10.218, 0.1, 9.798], [4.401, 7.62, 5.33], [2.312, 8.982, 5.907], [0.42, 6.954, 7.044], [3.632, 6.266, 12.511], [8.428, 6.353, 7.543], [4.343, 3.571, 9.751], [5.656, 6.439, 7.353], [5.938, 10.463, 14.19], [4.059, 3.789, 8.205], [3.503, 9.282, 10.942], [3.338, 2.748, 10.681], [7.15, 3.219, 9.388], [4.502, 2.638, 5.814], [7.608, 0.792, 7.745], [0.862, 3.185, 7.742], [8.03, 2.126, 8.617], [7.498, 6.924, 11.246], [5.21, 5.138, 14.222], [1.042, 5.005, 10.155], [9.959, 5.845, 7.783], [2.048, 3.235, 6.642], [8.269, 8.308, 11.566], [10.395, 0.1, 8.178], [7.007, 6.897, 9.697], [1.39, 3.783, 9.168], [3.802, 5.15, 6.009], [4.362, 10.145, 9.909], [4.01, 7.804, 10.51], [8.996, 0.065, 7.316], [3.252, 0.641, 14.983], [8.485, 1.33, 17.126], [0.916, 9.347, 7.918], [2.179, 2.85, 11.82], [5.698, 2.696, 9.866], [2.255, 7.669, 17.225], [6.688, 1.162, 6.429], [2.1, 6.214, 10.241], [2.917, 7.122, 7.525], [8.56, 5.76, 11.669], [3.84, 7.247, 22.54], [1.1, 3.912, 21.214], [9.091, 9.974, 20.937], [6.668, 0.328, 25.733], [5.669, 4.493, 16.595], [6.834, 6.488, 19.836], [8.598, 6.104, 24.092], [3.007, 2.931, 13.237], [1.899, 9.649, 18.758], [9.862, 4.064, 23.351], [5.647, 3.898, 18.406], [8.191, 0.975, 19.939], [8.103, 8.178, 20.27], [9.97, 4.412, 14.81], [2.234, 9.686, 16.688], [5.058, 6.452, 21.248], [0.066, 2.439, 22.318], [5.196, 5.904, 24.602], [9.046, 7.68, 21.992], [5.539, 2.398, 22.831], [9.273, 0.185, 18.007], [3.508, 9.496, 24.56], [5.358, 10.15, 20.922], [10.257, 5.985, 22.734], [7.534, 7.682, 23.386], [6.106, 4.008, 21.197], [0.305, 9.242, 16.047], [3.744, 10.117, 21.945], [6.58, 4.906, 25.576], [4.365, 9.365, 16.441], [0.3, 7.605, 23.856], [5.428, 9.947, 24.542], [2.146, 7.805, 19.644], [6.44, 8.432, 21.659], [7.342, 2.771, 23.643], [6.267, 6.107, 22.858], [9.122, 2.517, 16.224], [3.863, 2.425, 21.686], [1.92, 2.568, 23.477], [1.092, 8.029, 21.226], [2.672, 0.639, 23.305], [5.994, 7.975, 24.712], [3.809, 4.93, 20.813], [9.046, 8.815, 17.06], [4.147, 7.939, 19.903], [6.313, 0.36, 22.925], [4.554, 4.191, 23.579], [4.669, 6.322, 16.988], [3.442, 6.636, 25.104], [2.818, 4.163, 22.491], [9.221, 5.458, 20.983], [0.836, 7.567, 14.908], [8.477, 9.362, 24.004], [9.821, 0.896, 23.448], [4.146, 0.85, 19.506], [8.833, 2.492, 25.682], [7.627, 5.031, 16.459], [1.769, 5.73, 23.07], [4.388, 1.382, 24.129], [2.021, 1.063, 19.531], [8.918, 2.504, 21.004], [8.11, 1.02, 24.563], [7.573, 1.986, 18.252], [10.164, 9.358, 22.721], [8.234, 4.147, 24.777], [9.345, 7.966, 18.732], [1.341, 0.938, 21.44], [6.304, 1.488, 20.718], [2.392, 7.763, 23.86], [1.387, 9.694, 23.608], [4.643, 2.897, 19.858], [0.929, 3.974, 19.215], [6.913, 9.65, 19.388], [5.48, 3.209, 13.434], [9.698, 3.338, 12.466], [7.781, 4.472, 20.024], [9.475, 5.0, 16.571], [2.446, 8.771, 14.672], [9.612, 4.676, 18.422], [3.944, 9.671, 12.452], [10.269, 7.647, 13.271], [2.757, 3.006, 19.105], [1.977, 1.144, 17.16], [8.114, 1.401, 13.8], [2.309, 2.418, 15.553], [2.015, 6.016, 15.178], [1.978, 5.858, 18.89], [9.55, 2.648, 14.23], [5.492, 8.132, 17.705], [5.695, 2.796, 15.347], [0.344, 2.102, 19.137], [7.826, 0.201, 16.079], [4.218, 9.556, 14.313], [9.867, 6.838, 16.249], [1.088, 4.368, 16.989], [3.638, 4.155, 16.525], [2.558, 5.705, 16.958], [10.194, 10.054, 12.281]]}, "structure_after_r2SCAN": {"cell_angstrom": [10.5, 10.5, 31.0], "elements": "Si O O Si Si Si Si O O Si Si O Si O O O O O O Si O O Si O O O O Si O Si O Si O O O O O O Si O O O Si O Si O Si Si O Si O Si Si O O Si O O O O O O O Si O Si O O O O O O O O O O Hf O O O O O O Hf Hf O Hf Hf Hf Hf O Hf O O Hf Hf Hf O O O O O O Hf Hf O O O O O O O Hf O O Hf O O O O O Hf O Hf O O O O O O O Hf O Hf O Hf Hf O O O Hf O Hf Hf O Po O Po Ta O O O O O O O Po O O Ta Po O O O Ta O O O Ta O", "tags": "11100111110010101000110110011010100010101011100001110010100110110111010111121121121111111211121121112122112111212211122121112212122112112111221111111111111111111111111111", "positions_angstrom": [[0.634, 0.095, 11.108], [4.54, 5.209, 10.276], [6.089, 6.765, 12.316], [3.596, 3.694, 6.658], [5.059, 10.08, 8.478], [8.268, 4.118, 12.064], [3.527, 6.318, 10.898], [8.337, 9.264, 14.048], [6.948, 7.918, 16.895], [9.251, 8.777, 12.784], [6.963, 6.134, 8.245], [6.933, 4.547, 8.536], [7.404, -0.067, 14.654], [4.485, 0.013, 5.267], [6.954, 3.853, 12.956], [4.47, 0.942, 7.782], [1.908, 9.62, 10.81], [0.477, 1.61, 7.925], [4.698, 9.013, 7.33], [1.615, 8.083, 7.117], [0.404, 1.514, 14.511], [10.216, 5.754, 9.412], [4.222, 6.594, 6.611], [1.207, 1.55, 11.54], [8.221, 3.469, 10.613], [10.227, 4.294, 7.267], [6.672, 10.283, 8.644], [4.887, 6.474, 13.391], [4.68, 7.712, 14.371], [5.058, 1.201, 6.264], [1.03, 4.219, 11.561], [3.952, 9.093, 5.866], [10.187, 0.094, 9.788], [4.401, 7.62, 5.33], [2.312, 8.982, 5.907], [0.42, 6.954, 7.044], [3.55, 6.148, 12.507], [8.428, 6.353, 7.543], [4.359, 3.661, 9.779], [5.656, 6.439, 7.353], [5.856, 10.179, 14.424], [4.059, 3.789, 8.205], [3.489, 9.323, 11.023], [3.313, 2.951, 10.786], [7.21, 3.249, 9.418], [4.502, 2.638, 5.814], [7.608, 0.792, 7.745], [0.862, 3.185, 7.742], [8.03, 2.126, 8.617], [7.392, 6.889, 11.334], [5.062, 5.111, 14.312], [0.965, 4.998, 10.141], [9.959, 5.845, 7.783], [2.048, 3.235, 6.642], [8.236, 8.245, 11.632], [10.395, 0.1, 8.178], [6.987, 6.856, 9.739], [1.39, 3.783, 9.168], [3.802, 5.15, 6.009], [4.395, 10.124, 9.941], [3.928, 7.83, 10.578], [8.996, 0.065, 7.316], [3.499, 0.95, 14.744], [8.309, 1.11, 17.357], [0.916, 9.347, 7.918], [2.026, 2.929, 11.829], [5.742, 2.821, 9.983], [2.09, 7.52, 17.532], [6.688, 1.162, 6.429], [2.07, 6.155, 10.252], [2.917, 7.122, 7.525], [8.402, 5.702, 11.801], [3.4, 7.332, 22.799], [0.627, 3.803, 21.386], [8.616, 9.762, 21.154], [6.174, 0.248, 25.984], [5.416, 4.358, 16.825], [6.262, 6.39, 19.907], [8.103, 6.024, 24.343], [2.697, 3.081, 13.296], [1.498, 9.511, 19.095], [9.368, 3.984, 23.602], [5.294, 3.596, 18.569], [7.849, 0.765, 20.131], [7.732, 7.79, 20.496], [9.623, 4.272, 15.102], [2.003, 9.51, 17.095], [4.618, 6.496, 21.511], [-0.386, 2.382, 22.63], [4.701, 5.825, 24.853], [8.615, 7.608, 22.309], [5.007, 2.367, 23.154], [8.976, -0.045, 18.331], [3.014, 9.416, 24.811], [4.87, 9.867, 21.121], [9.763, 5.93, 22.997], [7.04, 7.603, 23.637], [5.748, 3.624, 21.327], [0.072, 9.089, 16.392], [3.245, 10.159, 22.103], [6.086, 4.826, 25.827], [4.085, 9.363, 16.618], [-0.194, 7.525, 24.107], [4.934, 9.867, 24.793], [1.823, 7.611, 19.904], [6.065, 8.285, 21.881], [6.847, 2.691, 23.894], [5.783, 5.985, 23.087], [9.038, 2.26, 16.487], [3.457, 2.37, 21.828], [1.425, 2.488, 23.728], [0.703, 7.764, 21.421], [2.178, 0.559, 23.556], [5.499, 7.895, 24.963], [3.338, 5.083, 21.175], [8.805, 8.602, 17.357], [3.83, 8.07, 20.191], [5.819, 0.28, 23.176], [4.059, 4.111, 23.83], [4.384, 6.094, 17.264], [2.947, 6.556, 25.355], [2.348, 4.136, 22.66], [8.474, 5.533, 21.262], [0.645, 7.566, 15.117], [7.982, 9.282, 24.254], [9.326, 0.816, 23.698], [3.803, 0.53, 19.63], [8.338, 2.412, 25.933], [7.403, 4.888, 16.833], [1.274, 5.65, 23.321], [3.894, 1.302, 24.38], [1.713, 0.87, 19.967], [8.522, 2.422, 21.082], [7.616, 0.94, 24.814], [7.313, 1.786, 18.403], [9.646, 9.298, 23.015], [7.74, 4.067, 25.028], [9.05, 7.7, 19.019], [0.82, 0.837, 21.755], [5.962, 1.092, 20.746], [1.897, 7.683, 24.111], [0.892, 9.614, 23.859], [4.438, 2.479, 19.998], [0.715, 3.754, 19.356], [6.497, 9.222, 19.438], [5.157, 3.152, 13.607], [9.448, 3.289, 12.779], [7.393, 4.231, 20.198], [9.26, 4.897, 16.862], [2.176, 8.94, 14.961], [9.354, 4.479, 18.731], [3.809, 9.621, 12.58], [10.232, 7.648, 13.393], [2.521, 2.781, 19.386], [1.932, 1.01, 17.106], [7.856, 1.363, 14.052], [2.163, 2.296, 15.56], [1.798, 6.013, 15.409], [1.764, 5.67, 19.083], [9.369, 2.48, 14.486], [5.281, 8.052, 17.982], [5.678, 2.819, 15.467], [0.15, 1.863, 19.254], [7.754, -0.026, 16.256], [4.027, 9.561, 14.515], [9.638, 6.725, 16.452], [0.843, 4.277, 17.194], [3.382, 3.954, 16.523], [2.371, 5.568, 17.156], [10.16, 10.012, 12.264]]}, "run_times": ["melt and quench of 2 cells with the learned potential PET-MAD, 64 runs (170 atoms): 2,126 to 9,686 s each on 4 vCPUs (AMD EPYC, Intel Xeon).", "r²SCAN relaxation, 126 runs (170 atoms): 477 to 2,727 s each on 16 vCPUs (AMD EPYC, Intel Xeon).", "HSE06 single point, 4 runs (170 atoms): 732 to 1,342 s each on 16 vCPUs (AMD EPYC, Intel Xeon)."]}